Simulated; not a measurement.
{"material": "amorphous B₀.₇Al₀.₃O₁.₅ on monolayer WS₂", "family": "amorphous insulators on monolayer channels", "design": {"channel": "WS2", "host": "B", "guest": "Al", "share": 0.3, "nitrogen": 0}, "what": "one periodic stack of amorphous B₀.₇Al₀.₃O₁.₅ and monolayer WS₂, with two interfaces", "formula": "Al17W12B39H8O88S24", "method": "A stack is periodic, with one perfect trigonal prismatic sheet of 12 formula units between the two faces of a film of the insulator. The film was melted and quenched alone by the learned potential PET-MAD, with every mass set to 25 u, and four hydrogens on each face, which extra anions balance (two H₂O in an oxide). Restraints kept it within 21 Å, the anions apart, and each hydrogen on an anion near its face. That potential, with D3's dispersion, laid the sheet on the film and set the stack's height. Then r²SCAN+rVV10 relaxed its atoms for up to about eight steps at Γ, and r²SCAN at one other k-point lined up the sheet and the film's middle by the potentials at their atoms. The insulator's edges are medians over 6 cells of the glass alone, which PET-MAD quenched and r²SCAN relaxed. They are from PBE0 with 1/ε∞ of exact exchange, in one snapshot of PET-MAD's zero-point and 300 K vibrations. The sheet is cut from the 2H crystal, as r²SCAN+rVV10 relaxes that. Its edges are the free sheet's in HSE06, each moved as spin–orbit coupling moves r²SCAN's. The code is our DFT code, but for the crystal, the spin–orbit shifts and the glass's ε∞, which are VASP's.", "check_against_measurements": {"summary": "This method failed its check, against 20 barriers for holes by photoemission on MoS₂ and WS₂ of one or more layers. A change of insulator was 1.31 eV off (root mean square), where 0.5 was allowed and predicting no change gives 1.28. The values were 1.0 eV off, and the worst, one each of TiO₂ and ZnO, 2.5 eV. Three changes of channel on silica were 0.95 eV off, against 0.57. Six conduction edges by internal photoemission were from 0.4 eV too low to 1.4 eV too high. These figures are from before hydrogen was tethered to the anions in the melt. The channel's gap, which the barrier for electrons subtracts, is unchecked, as are the density, the permittivity and the bonds.", "properties": {}}, "caveats": ["The barriers rest on the dipoles of the film's faces, which the potential and the assumed amount of hydrogen set, and the standard errors leave that out. The potential feels no long-range field, and nothing keeps a film unpolarised. So a stack's barriers are for the film's middle, between faces whose own can differ by 2 eV. An insulator that is grown on a sheet may meet it quite differently, and its screening of the sheet's gap isn't included.", "A stack has a gap if r²SCAN gives it over 0.3 eV at its one k-point. The others are averaged in, and the mean is unsound if they are the majority.", "By our own rule, a cell is partly crystallised if its cations' strongest Bragg peak is over half a perfect crystal's. Glassy ones have 0.15 to 0.4 of it, and some lie between.", "The hybrid's gaps of these glasses can miss those of real films by about 2 eV either way. Silica's is 9.9 eV against a measured 8.9 (Afanas'ev and Stesmans, 2000).", "The quick quench leaves defects in some films, such as molecules of water, or silicon with under four anions."], "this_stack": {"electron_barrier_ev": 2.535, "hole_barrier_ev": 4.615, "r2scan_gap_at_one_k_point_ev": 2.468}, "mean_of_all_stacks": {"electron_barrier_ev": 2.328, "hole_barrier_ev": 4.826, "percent_with_a_gap": 100.0}, "partly_crystallised": false, "strongest_bragg_peak_of_the_cations": 0.158, "closest_pair_across_without_hydrogen": {"atoms": "S–O", "angstrom": 3.02}, "hydrogens_on_no_anion": 0, "oxygens_with_two_or_more_hydrogens": 1, "quench_ps": 14.4, "structure_from_learned_potential": {"lattice_angstrom": [[10.97, 0.0, 0.0], [-5.485, 9.5, 0.0], [0.0, 0.0, 27.524]], "sites_fractional": [["W", 0.1701, 0.6639, 0.0491], ["S", 0.8363, 0.3314, 0.9928], ["S", 0.8363, 0.3295, 0.1057], ["W", 0.3367, 0.9964, 0.049], ["S", 0.0024, 0.663, 0.9928], ["S", 0.0042, 0.6645, 0.1062], ["W", 0.1696, 0.163, 0.0484], ["S", 0.836, 0.8291, 0.9926], ["S", 0.8365, 0.8311, 0.106], ["W", 0.3364, 0.4967, 0.0488], ["S", 0.0027, 0.1637, 0.9918], ["S", 0.0034, 0.1638, 0.1054], ["W", 0.5025, 0.83, 0.0489], ["S", 0.1696, 0.4971, 0.992], ["S", 0.1705, 0.497, 0.1053], ["W", 0.503, 0.3301, 0.0493], ["S", 0.17, 0.996, 0.992], ["S", 0.1704, 0.9977, 0.1057], ["W", 0.6696, 0.6637, 0.0497], ["S", 0.3377, 0.3307, 0.992], ["S", 0.335, 0.3294, 0.1052], ["W", 0.8365, 0.9969, 0.0488], ["S", 0.5036, 0.663, 0.9923], ["S", 0.502, 0.6636, 0.1056], ["W", 0.6689, 0.1628, 0.0491], ["S", 0.3358, 0.8295, 0.992], ["S", 0.3364, 0.8298, 0.106], ["W", 0.8368, 0.4977, 0.0501], ["S", 0.5034, 0.1645, 0.9922], ["S", 0.5028, 0.1636, 0.1059], ["W", 0.0036, 0.8305, 0.0493], ["S", 0.6715, 0.4979, 0.9937], ["S", 0.6688, 0.497, 0.1066], ["W", 0.0035, 0.3302, 0.0489], ["S", 0.6696, 0.9967, 0.9921], ["S", 0.6698, 0.9965, 0.1056], ["B", 0.3457, 0.1792, 0.4621], ["B", 0.6786, 0.3447, 0.582], ["B", 0.2857, 0.1161, 0.7349], ["B", 0.3339, 0.3572, 0.6142], ["O", 0.1683, 0.3411, 0.5323], ["O", 0.6611, 0.2348, 0.4433], ["O", 0.5472, 0.7329, 0.8708], ["O", 0.7343, 0.3473, 0.7399], ["Al", 0.8064, 0.3947, 0.3141], ["B", 0.6899, 0.0958, 0.8312], ["Al", 0.4543, 0.9282, 0.8033], ["B", 0.2876, 0.4117, 0.8306], ["O", 0.5847, 0.4511, 0.8955], ["O", 0.0295, 0.5705, 0.71], ["B", 0.1224, 0.9374, 0.3238], ["O", 0.2337, 0.5394, 0.6956], ["O", 0.0239, 0.9797, 0.4402], ["O", 0.9959, 0.1208, 0.4971], ["O", 0.5475, 0.7298, 0.6931], ["O", 0.9868, 0.8641, 0.3374], ["O", 0.6256, 0.9484, 0.5751], ["O", 0.2098, 0.8843, 0.3218], ["B", 0.347, 0.4185, 0.3037], ["Al", 0.5865, 0.5293, 0.6114], ["B", 0.0612, 0.6306, 0.595], ["B", 0.2862, 0.9281, 0.439], ["B", 0.7287, 0.2234, 0.6489], ["B", 0.0804, 0.0928, 0.4692], ["B", 0.8754, 0.0631, 0.8616], ["O", 0.0993, 0.5285, 0.8047], ["O", 0.4139, 0.4589, 0.6481], ["O", 0.4764, 0.8839, 0.3481], ["O", 0.2592, 0.7539, 0.7252], ["O", 0.0408, 0.4994, 0.5896], ["O", 0.398, 0.877, 0.657], ["B", 0.3702, 0.5056, 0.2234], ["B", 0.5543, 0.5814, 0.3543], ["Al", 0.3688, 0.9053, 0.3048], ["B", 0.1878, 0.9102, 0.7892], ["O", 0.3923, 0.7506, 0.5876], ["O", 0.9132, 0.6763, 0.502], ["O", 0.0803, 0.77, 0.7872], ["O", 0.4206, 0.1561, 0.7407], ["O", 0.1424, 0.8449, 0.4356], ["O", 0.0216, 0.0403, 0.6593], ["Al", 0.4063, 0.5584, 0.6982], ["O", 0.6624, 0.3285, 0.2756], ["O", 0.1695, 0.5823, 0.2674], ["Al", 0.9023, 0.2119, 0.3136], ["O", 0.7329, 0.2536, 0.5986], ["O", 0.7481, 0.041, 0.3022], ["O", 0.4301, 0.4904, 0.7514], ["O", 0.9302, 0.1953, 0.5635], ["O", 0.5282, 0.7362, 0.4334], ["O", 0.9516, 0.6559, 0.5854], ["O", 0.5844, 0.4086, 0.7817], ["Al", 0.3375, 0.3748, 0.511], ["O", 0.9478, 0.3727, 0.2809], ["Al", 0.6406, 0.3539, 0.4768], ["O", 0.3473, 0.0746, 0.4385], ["O", 0.1833, 0.0813, 0.3126], ["O", 0.1504, 0.7067, 0.8878], ["O", 0.0101, 0.0997, 0.8607], ["O", 0.7052, 0.3779, 0.5353], ["O", 0.3577, 0.6207, 0.2136], ["O", 0.0298, 0.1749, 0.3269], ["B", 0.8384, 0.636, 0.459], ["B", 0.7085, 0.4543, 0.7582], ["Al", 0.8547, 0.6971, 0.3543], ["O", 0.455, 0.2949, 0.4823], ["O", 0.8082, 0.5875, 0.7539], ["O", 0.4094, 0.3926, 0.571], ["O", 0.7998, 0.8756, 0.5346], ["Al", 0.4943, 0.8588, 0.4109], ["O", 0.3789, 0.3615, 0.8232], ["Al", 0.9257, 0.3274, 0.5985], ["O", 0.6222, 0.1492, 0.6762], ["B", 0.6831, 0.1258, 0.4488], ["O", 0.736, 0.6396, 0.56], ["O", 0.5803, 0.7108, 0.575], ["O", 0.4861, 0.5234, 0.3973], ["B", 0.0303, 0.8611, 0.4319], ["O", 0.48, 0.9493, 0.7391], ["B", 0.4777, 0.5956, 0.4371], ["Al", 0.9074, 0.3844, 0.7206], ["O", 0.361, 0.8127, 0.2532], ["O", 0.3316, 0.5302, 0.8585], ["B", 0.5351, 0.8114, 0.5802], ["O", 0.2765, 0.3139, 0.3363], ["O", 0.6288, 0.3931, 0.616], ["O", 0.4231, 0.2151, 0.2553], ["O", 0.6901, 0.6481, 0.6561], ["O", 0.6903, 0.6793, 0.3498], ["O", 0.2948, 0.9193, 0.8182], ["O", 0.7997, 0.8763, 0.6896], ["O", 0.9781, 0.3171, 0.76], ["Al", 0.5775, 0.1589, 0.7364], ["O", 0.9926, 0.8285, 0.6943], ["B", 0.0463, 0.4785, 0.2501], ["B", 0.9372, 0.9101, 0.682], ["O", 0.3639, 0.8686, 0.4422], ["O", 0.288, 0.4081, 0.2585], ["B", 0.8686, 0.652, 0.5489], ["B", 0.0755, 0.3992, 0.7931], ["B", 0.4675, 0.4222, 0.7828], ["Al", 0.9741, 0.699, 0.7329], ["B", 0.6403, 0.8713, 0.8691], ["B", 0.384, 0.8593, 0.7054], ["O", 0.2242, 0.1877, 0.4731], ["O", 0.0114, 0.4807, 0.2026], ["B", 0.1772, 0.617, 0.7089], ["B", 0.0436, 0.229, 0.5314], ["O", 0.8739, 0.2947, 0.6631], ["O", 0.1809, 0.7387, 0.6152], ["O", 0.5922, 0.9606, 0.8512], ["O", 0.4162, 0.5256, 0.4784], ["B", 0.6776, 0.7492, 0.6802], ["B", 0.7112, 0.7532, 0.5544], ["O", 0.2462, 0.1773, 0.6996], ["Al", 0.7732, 0.0231, 0.5361], ["O", 0.9009, 0.7367, 0.4215], ["B", 0.5337, 0.2153, 0.2783], ["O", 0.868, 0.5553, 0.3375], ["O", 0.1819, 0.0117, 0.764], ["B", 0.1558, 0.1474, 0.6618], ["O", 0.1541, 0.3409, 0.813], ["B", 0.4146, 0.6681, 0.8493], ["O", 0.5098, 0.0938, 0.3046], ["O", 0.8263, 0.1504, 0.8426], ["B", 0.3224, 0.7874, 0.6193], ["O", 0.7829, 0.2447, 0.3472], ["O", 0.7306, 0.0946, 0.4888], ["Al", 0.6311, 0.067, 0.3446], ["B", 0.2959, 0.6752, 0.2441], ["O", 0.207, 0.2394, 0.6219], ["O", 0.4635, 0.4846, 0.1973], ["O", 0.647, 0.033, 0.4086], ["Al", 0.1766, 0.7002, 0.8266], ["B", 0.1579, 0.1877, 0.325], ["O", 0.7227, 0.518, 0.4494], ["O", 0.6137, 0.1249, 0.8], ["O", 0.4747, 0.534, 0.312], ["O", 0.7784, 0.9301, 0.879], ["O", 0.3709, 0.7416, 0.8206], ["H", 0.332, 0.1525, 0.2702], ["H", 0.4656, 0.4028, 0.2096], ["H", 0.7465, 0.9534, 0.2976], ["H", 0.9188, 0.4067, 0.1935], ["H", 0.5115, 0.4042, 0.8713], ["H", 0.0902, 0.6196, 0.904], ["H", 0.597, 0.5442, 0.8975], ["H", 0.0679, 0.1853, 0.8415]]}, "structure_after_r2scan": {"lattice_angstrom": [[10.97, 0.0, 0.0], [-5.485, 9.5, 0.0], [0.0, 0.0, 27.524]], "sites_fractional": [["W", 0.1474, 0.5901, 0.0384], ["S", 0.813, 0.2567, 0.9819], ["S", 0.8135, 0.2559, 0.0961], ["W", 0.3131, 0.9227, 0.0382], ["S", 0.9776, 0.5882, 0.9829], ["S", 0.9807, 0.5904, 0.0958], ["W", 0.1468, 0.0901, 0.0385], ["S", 0.814, 0.7575, 0.9821], ["S", 0.8132, 0.7569, 0.096], ["W", 0.3138, 0.4235, 0.0382], ["S", 0.9798, 0.0903, 0.9817], ["S", 0.9805, 0.0905, 0.0957], ["W", 0.4797, 0.7563, 0.0383], ["S", 0.1466, 0.4233, 0.9812], ["S", 0.1483, 0.4239, 0.0953], ["W", 0.4797, 0.2563, 0.0388], ["S", 0.1462, 0.9235, 0.9816], ["S", 0.1475, 0.924, 0.0956], ["W", 0.6467, 0.5898, 0.0389], ["S", 0.3136, 0.2564, 0.9813], ["S", 0.313, 0.257, 0.0956], ["W", 0.8135, 0.9237, 0.0389], ["S", 0.4811, 0.5898, 0.9813], ["S", 0.4797, 0.5907, 0.0953], ["W", 0.6464, 0.0899, 0.0388], ["S", 0.3139, 0.7563, 0.981], ["S", 0.3135, 0.7566, 0.0955], ["W", 0.8119, 0.4223, 0.0394], ["S", 0.4801, 0.09, 0.9814], ["S", 0.4791, 0.089, 0.0956], ["W", 0.9803, 0.7573, 0.039], ["S", 0.6463, 0.4224, 0.9822], ["S", 0.6455, 0.423, 0.0963], ["W", 0.9805, 0.2571, 0.0387], ["S", 0.6468, 0.9238, 0.9818], ["S", 0.6459, 0.9227, 0.0956], ["B", 0.3443, 0.1847, 0.4675], ["B", 0.6787, 0.3616, 0.5859], ["B", 0.2903, 0.1481, 0.7366], ["B", 0.3321, 0.3778, 0.6159], ["O", 0.1704, 0.3588, 0.5318], ["O", 0.6644, 0.2502, 0.4469], ["O", 0.542, 0.7615, 0.8733], ["O", 0.7425, 0.3785, 0.7439], ["Al", 0.819, 0.3997, 0.3149], ["B", 0.6969, 0.1247, 0.8329], ["Al", 0.452, 0.9672, 0.8111], ["B", 0.2969, 0.4507, 0.837], ["O", 0.6874, 0.5787, 0.8828], ["O", 0.0367, 0.5949, 0.7137], ["B", 0.1332, 0.9408, 0.326], ["O", 0.2354, 0.5564, 0.6982], ["O", 0.0176, 0.9837, 0.4456], ["O", 0.9947, 0.1326, 0.501], ["O", 0.5499, 0.7477, 0.6955], ["O", 0.9995, 0.868, 0.3427], ["O", 0.6331, 0.9684, 0.5798], ["O", 0.2201, 0.888, 0.3213], ["B", 0.353, 0.4207, 0.3058], ["Al", 0.5864, 0.5466, 0.6148], ["B", 0.0657, 0.6523, 0.5989], ["B", 0.2864, 0.9349, 0.4409], ["B", 0.735, 0.2466, 0.6541], ["B", 0.0771, 0.0985, 0.4738], ["B", 0.8803, 0.0791, 0.856], ["O", 0.0963, 0.5463, 0.807], ["O", 0.4134, 0.479, 0.6497], ["O", 0.485, 0.8888, 0.3496], ["O", 0.2684, 0.7702, 0.7304], ["O", 0.0449, 0.5208, 0.5941], ["O", 0.3989, 0.9044, 0.6629], ["B", 0.3656, 0.494, 0.2232], ["B", 0.5607, 0.5894, 0.3548], ["Al", 0.3784, 0.906, 0.3048], ["B", 0.2018, 0.9532, 0.7945], ["O", 0.3993, 0.7739, 0.5949], ["O", 0.9117, 0.6912, 0.5049], ["O", 0.1039, 0.8068, 0.7905], ["O", 0.4269, 0.1953, 0.7432], ["O", 0.143, 0.8561, 0.435], ["O", 0.0233, 0.0588, 0.6613], ["Al", 0.4076, 0.5757, 0.7012], ["O", 0.6726, 0.3322, 0.2776], ["O", 0.1719, 0.5867, 0.265], ["Al", 0.9108, 0.2135, 0.3155], ["O", 0.7372, 0.2747, 0.6036], ["O", 0.7571, 0.0431, 0.3052], ["O", 0.4336, 0.5094, 0.7539], ["O", 0.9335, 0.2177, 0.5655], ["O", 0.5392, 0.752, 0.4366], ["O", 0.9568, 0.6776, 0.588], ["O", 0.5954, 0.4421, 0.7868], ["Al", 0.3398, 0.3887, 0.5127], ["O", 0.9581, 0.3733, 0.282], ["Al", 0.6394, 0.3663, 0.4803], ["O", 0.3513, 0.0811, 0.4455], ["O", 0.1919, 0.0846, 0.3151], ["O", 0.1275, 0.7289, 0.8899], ["O", 0.0137, 0.1118, 0.8524], ["O", 0.7041, 0.3922, 0.539], ["O", 0.3635, 0.6153, 0.2144], ["O", 0.0398, 0.1801, 0.3304], ["B", 0.836, 0.6482, 0.462], ["B", 0.7209, 0.4865, 0.7644], ["Al", 0.8616, 0.7, 0.356], ["O", 0.453, 0.3043, 0.4863], ["O", 0.8258, 0.6186, 0.7624], ["O", 0.4088, 0.4095, 0.5732], ["O", 0.8027, 0.892, 0.5388], ["Al", 0.4983, 0.8689, 0.4129], ["O", 0.4034, 0.4196, 0.8325], ["Al", 0.9305, 0.3482, 0.6025], ["O", 0.6297, 0.1735, 0.6822], ["B", 0.6829, 0.1386, 0.4514], ["O", 0.7378, 0.6562, 0.564], ["O", 0.5832, 0.7289, 0.5798], ["O", 0.4905, 0.5393, 0.3981], ["B", 0.0289, 0.8696, 0.433], ["O", 0.4755, 0.9781, 0.7458], ["B", 0.4853, 0.6105, 0.4387], ["Al", 0.9141, 0.4088, 0.7252], ["O", 0.3731, 0.8113, 0.2542], ["O", 0.318, 0.5647, 0.8641], ["B", 0.5411, 0.8321, 0.586], ["O", 0.287, 0.3172, 0.3394], ["O", 0.6265, 0.409, 0.6193], ["O", 0.4325, 0.2204, 0.2569], ["O", 0.6909, 0.6619, 0.6604], ["O", 0.6984, 0.6838, 0.3504], ["O", 0.3107, 0.9879, 0.8248], ["O", 0.8025, 0.8932, 0.6919], ["O", 0.9862, 0.3366, 0.7621], ["Al", 0.5802, 0.1907, 0.741], ["O", 0.9978, 0.849, 0.6973], ["B", 0.0605, 0.4667, 0.2488], ["B", 0.9409, 0.9288, 0.6846], ["O", 0.3613, 0.8717, 0.4423], ["O", 0.288, 0.406, 0.2618], ["B", 0.8701, 0.6695, 0.552], ["B", 0.0821, 0.4199, 0.7957], ["B", 0.4796, 0.4582, 0.789], ["Al", 0.9882, 0.7278, 0.7382], ["B", 0.642, 0.8978, 0.8692], ["B", 0.3863, 0.8847, 0.7114], ["O", 0.2213, 0.1904, 0.4782], ["O", 0.0405, 0.4404, 0.2004], ["B", 0.1831, 0.6365, 0.7127], ["B", 0.0454, 0.2469, 0.533], ["O", 0.8806, 0.3182, 0.6673], ["O", 0.1855, 0.7617, 0.6191], ["O", 0.5969, 0.9919, 0.854], ["O", 0.422, 0.538, 0.4797], ["B", 0.6798, 0.7654, 0.6833], ["B", 0.7132, 0.77, 0.5586], ["O", 0.2509, 0.2046, 0.6994], ["Al", 0.7778, 0.0404, 0.539], ["O", 0.9006, 0.7432, 0.4235], ["B", 0.5436, 0.2196, 0.2793], ["O", 0.8757, 0.5583, 0.3399], ["O", 0.1852, 0.0429, 0.7648], ["B", 0.1557, 0.1703, 0.6632], ["O", 0.1691, 0.3707, 0.815], ["B", 0.4058, 0.7024, 0.8563], ["O", 0.5184, 0.0961, 0.3046], ["O", 0.8336, 0.1722, 0.8413], ["B", 0.327, 0.812, 0.6252], ["O", 0.7928, 0.2492, 0.3487], ["O", 0.7288, 0.1043, 0.4914], ["Al", 0.6387, 0.0724, 0.3456], ["B", 0.3037, 0.6737, 0.2439], ["O", 0.2022, 0.2623, 0.6232], ["O", 0.4436, 0.4572, 0.1952], ["O", 0.645, 0.0464, 0.4111], ["Al", 0.1635, 0.7115, 0.8318], ["B", 0.1674, 0.1916, 0.3279], ["O", 0.7183, 0.5306, 0.4536], ["O", 0.621, 0.16, 0.8038], ["O", 0.4814, 0.537, 0.3127], ["O", 0.7808, 0.9458, 0.8722], ["O", 0.3591, 0.7799, 0.8305], ["H", 0.3416, 0.1538, 0.2709], ["H", 0.4443, 0.3758, 0.2087], ["H", 0.7525, 0.9547, 0.2989], ["H", 0.9533, 0.3587, 0.1911], ["H", 0.5938, 0.5062, 0.8735], ["H", 0.0344, 0.6801, 0.9029], ["H", 0.6753, 0.6575, 0.8911], ["H", 0.0715, 0.2002, 0.8348]]}, "definitions": "The barrier for holes is the channel's valence edge less the insulator's, and that for electrons is the insulator's conduction edge less the channel's. By our own rule, the glass's valence edge passes over one filled level for every 20 anions, which in oxides usually puts it 0.2 to 0.7 eV under the highest, and with nitrogen can put it further. Its conduction edge passes over up to as many empty levels that are spread over fewer than ten atoms.", "run_times": ["r²SCAN and HSE06 on the channel in our DFT code, 2 runs (3 to 12 atoms): 22 to 28 s each on 16 vCPUs (AMD EPYC, Intel Xeon).", "melt, quench and vibrations of the glass with PET-MAD, 6 runs (125 atoms): 2,327 to 3,425 s each on 4 vCPUs (AMD EPYC).", "r²SCAN relaxation of the glass in our DFT code, 6 runs (125 atoms): 206 to 721 s each on 16 vCPUs (AMD EPYC, Intel Xeon).", "levels of the glass in our DFT code, once with HSE06 and twice with dielectric-dependent PBE0, 6 runs (125 atoms): 221 to 334 s each on 16 vCPUs (AMD EPYC).", "melt and quench of the film with PET-MAD, 16 runs (152 atoms): 1,236 to 3,386 s each on 4 vCPUs (AMD EPYC, Intel Xeon).", "relaxation of the sheet on the film with PET-MAD and D3, 16 runs (188 atoms): 321 to 999 s each on 4 vCPUs (AMD EPYC, Intel Xeon).", "r²SCAN+rVV10 relaxation of the stack in our DFT code, 16 runs (188 atoms): 51 to 105 s each on 16 vCPUs (AMD EPYC)."]}